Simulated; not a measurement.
{"formula": "La4Sb2N2Se", "space_group": "C2/m", "property": "relaxed structure and formation energy", "method": {"name": "r²SCAN+rVV10", "program": "dft"}, "notes": ["A learned potential took the relaxation's first steps, and DFT finished it. No distortion of lower symmetry was looked for, except any that an order of spins or orbitals brings, so the crystal may be unstable against one.", "The values with spin–orbit coupling rest on a further run, with no atom moved. All the others leave it out.", "The hull is built from a list of measured and predicted phases of these elements, in the same method. Most of those were relaxed by a learned potential and then loosely by DFT, which in a few left the potential's cell as it was.", "The states at the Fermi level are averaged over about 0.1 eV.", "A label such as La1 counts that element's sites, in the structure's order.", "The formation energy is relative to double hcp La, rhombohedral Sb, N₂ molecules and trigonal Se.", "Our list of phases has no other structure of this formula, so none was compared."], "caution": "Some of these results are doubtful; see the notes after them.", "structure": {"cell": {"a": 15.978, "b": 4.367, "c": 8.581, "beta": 118.79}, "sites": [["La", "4i", 0.2249, 0, 0.1405], ["La", "4i", 0.4784, 0, 0.2271], ["Sb", "4i", 0.1009, 0, 0.5647], ["N", "4i", 0.3241, 0, 0.013], ["Se", "2a", 0, 0, 0]], "relaxed_in": "r²SCAN+rVV10", "before_relaxation": {"source": "a calculated one from the Alexandria database", "space_group": "C2/m", "cell": {"a": 16.35, "b": 4.318, "c": 8.804, "beta": 119.82}, "sites": [["La", "4i", 0.2259, 0, 0.1379], ["La", "4i", 0.4772, 0, 0.2255], ["Sb", "4i", 0.0998, 0, 0.5623], ["N", "4i", 0.3235, 0, 0.016], ["Se", "2a", 0, 0, 0]]}}, "values": {"formation_energy_eV_per_atom": -1.633, "energy_above_hull_meV_per_atom": 44, "cohesive_energy_eV_per_atom": 5.5, "band_gap_eV": 0.0, "states_at_fermi_level_per_eV_per_atom": 0.16, "unenhanced_sommerfeld_coefficient_mJ_per_K2_per_mol_of_atoms": 0.37, "density_g_per_cm3": 5.73, "volume_Å3_per_atom": 29.15, "magnetic_order": "none", "formation_energy_with_spin_orbit_eV_per_atom": -1.636, "band_gap_with_spin_orbit_eV": 0.0, "states_at_fermi_level_with_spin_orbit_per_eV_per_atom": 0.16, "dimensions_of_bonding": 3, "is_polar": false, "nearest_neighbours_Å": {"La–N": 2.26, "Sb–Sb": 2.86, "La–Se": 3.05}, "neighbours": {"La1": "3 N (1 at 2.32 and 2 at 2.47 Å), 1 Se at 3.19 Å, 2 Sb at 3.48 Å and 5 La (2 at 3.62, 1 at 3.75 and 2 at 3.92 Å)", "La2": "1 N at 2.26 Å, 2 Se at 3.05 Å, 4 Sb (2 at 3.40 and 2 at 3.43 Å) and 3 La (1 at 3.75 and 2 at 3.92 Å)", "Sb": "1 Sb at 2.86 Å and 6 La (2 at 3.40, 2 at 3.43 and 2 at 3.48 Å)", "N": "4 La (1 at 2.26, 1 at 2.32 and 2 at 2.47 Å)", "Se": "6 La (4 at 3.05 and 2 at 3.19 Å) [SeLa₆ octahedron, angles 78 to 102°]"}, "lowest_mixture_of_other_formulas": [{"formula": "La2SbN", "space_group": "P4/nmm", "share_of_atoms": 0.593, "formation_energy_eV_per_atom": -1.608, "structure_is_by_analogy": true}, {"formula": "LaSbSe", "space_group": "P4/nmm", "share_of_atoms": 0.222, "formation_energy_eV_per_atom": -1.776, "structure_is_by_analogy": true}, {"formula": "La2N2Se", "space_group": "C2/c", "share_of_atoms": 0.185, "formation_energy_eV_per_atom": -1.781, "structure_is_from": "Alexandria"}], "energy_above_that_mixture_meV_per_atom": 44}, "notes_on_the_results": {"notes": ["Through its 3 N and 1 Se, La1 shares edges with 4 La, and corners with 6 La (La–N/Se–La 102 to 180°). Through its 1 N and 2 Se, La2 shares edges with 3 La, and corners with 7 La (La–N/Se–La 91 to 180°). That count leaves out Sb.", "No lower state came from starting with parallel spins.", "It has no gap, as the valence and conduction bands overlap, by at least 0.37 eV.", "With spin–orbit coupling it has no gap, as the valence and conduction bands overlap by at least 0.36 eV. Without it there is none, as they overlap by at least 0.37 eV. The two overlaps come from different k-points, so a change in them needn't all be the coupling's.", "Its bands, in r²SCAN+rVV10, touch or overlap only slightly, and that functional can close a real gap."], "on_the_method": {"known_error": "On compounds with a large volume per atom in our tests, it missed measured formation enthalpies by 0.06 eV per atom and volumes by 1.7% on average. Its competing phases and elements may have used any of our builds. Put on one zero, their energies agreed within 0.13 meV per atom in nine of ten, but about one magnetic run in fifty ended in another state."}}, "run_times": {"relaxation_and_ground_state": ["The learned potential PET-MAD, first guess at the structure, which DFT may not use (9 atoms): 12 s on 4 vCPUs (AMD EPYC).", "r²SCAN+rVV10 single point, 2 runs (9 atoms): 15 s (48 k-points, spin-polarised) and 15 s (135 k-points, light settings) on 4 vCPUs (AMD EPYC).", "r²SCAN+rVV10 single point, 3 runs (9 atoms): from 9 s (135 k-points, spin-polarised, light settings) to 18 s (384 k-points) on 16 vCPUs (AMD EPYC), summing to 37 s.", "r²SCAN+rVV10 relaxation (9 atoms, 144 k-points, 7 steps): 18 s on 16 vCPUs (AMD EPYC).", "r²SCAN+rVV10 single point with band energies, 2 runs (9 atoms, 200 k-points): 10 s (bands at 16 k-points) and 19 s (bands at 239 k-points) on 16 vCPUs (AMD EPYC).", "r²SCAN+rVV10 single point with density of states (9 atoms, 80 k-points, 640-point k-mesh for the density of states): 15 s on 16 vCPUs (AMD EPYC).", "r²SCAN+rVV10+SOC single point with density of states (9 atoms, 80 k-points, 640-point k-mesh for the density of states): 64 s on 16 vCPUs (AMD EPYC).", "r²SCAN+rVV10+SOC single point with band energies (9 atoms, 80 k-points, bands at 11 k-points): 16 s on 16 vCPUs (AMD EPYC).", "Together these used 51 vCPU-minutes."]}}